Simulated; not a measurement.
{"formula": "SrCu2GeSe4", "space_group": "Ama2", "property": "point defect", "of": {"defect": "interstitial H"}, "method": {"name": "r²SCAN supercell at one k-point, searched from several starting structures in PBEsol, corrected for its size, and set against HSE06's band edges", "program": "VASP 6.6.1, with our DFT code for the band edges and the permittivity, and pydefect 0.10.1 for the correction", "known_error": "Hydrogen's levels were 0.07 eV from measured ones on average in eight semiconductors; formation energies were 0.5 eV off for Schottky and Frenkel pairs, nearly all in halides, and a like calculation of neutral oxygen vacancies was 0.8 eV off."}, "notes": ["Charges from +1 to −1 were calculated, in a supercell of 48 atoms whose images lie 10.8 Å apart. There, at one mean-value k-point, away from Γ, VASP relaxed twelve defect structures with PBEsol, and then, with r²SCAN, the best at each charge that the defect held. A relaxation stops, often at its first step in the second functional, once it is predicted to gain under 4 meV more in the first or 8 meV in the second, and that gain is counted. One that runs out of steps may have up to 50 meV left. The size correction (after Kumagai and Oba) uses a static permittivity of 11.5 to 12.7 by axis.", "H₂ is taken as no richer than at 1000 K and 1 bar, and all else is at 0 K.", "Only its likeliest places were calculated, so a lower one may have been missed. Only the nearest neighbours are listed, so longer bonds may be left out.", "The remaining notes are on the crystal's structure and ground state.", "r²SCAN puts Cu's and Ag's filled d levels too high, so such a compound's gap is typically 0.6 to 1.1 eV too narrow, and can close."], "values": {"host_band_gap_eV": 1.7, "stable_charges": [1, -1], "transition_levels": [{"charges": "+1/-1", "above_valence_band_eV": 0.86, "below_conduction_band_eV": 0.84}], "formation_energy_with_fermi_level_at_valence_band_top_eV": {"+1": 1.03, "0": 2.37, "-1": 2.76}, "formation_energy_with_fermi_level_in_mid_gap_eV": 1.88, "growth_for_these_energies": {"favours_the_defect": "most", "chemical_potentials_from_elements_at_0_K_eV": {"H": -0.71}, "in_equilibrium_with": ["H₂ gas at 1000 K and 1 bar"]}}, "structure": {"cell": {"a": 10.763, "b": 10.816, "c": 6.57}, "sites": [["Sr", "4a", 0, 0, 0], ["Cu", "8c", 0.1301, 0.2189, 0.4054], ["Ge", "4b", 0.25, 0.3536, 0.903], ["Se", "4b", 0.25, 0.0522, 0.2451], ["Se", "4b", 0.25, 0.3934, 0.2587], ["Se", "8c", 0.0765, 0.2471, 0.7589]], "relaxed_in": "r²SCAN", "starting_structure": "a calculated one from the Materials Project"}, "ground_state": {"method": "r²SCAN", "program": "our DFT code", "energy_above_hull_meV_per_atom": 12, "magnetic_order": "none"}, "notes_on_the_results": {"notes": ["Aligned by the mean electrostatic potential, HSE06's valence-band top lies 0.62 eV below r²SCAN's, and its conduction-band bottom 0.15 eV above r²SCAN's, whose gap is 0.92 eV with the supercell's settings. Unless it is said below, a deep level stays put while those edges move, so its depth changes by that edge's shift.", "The level (+1/−1) takes more than one electron at once (negative U), and there the charge 0 lies 0.47 eV higher.", "At a charge of +1, it has 1 Se at 1.52 Å. At a charge of −1, it has 1 Ge at 1.61 Å, and one Ge atom has moved 0.9 Å towards it.", "The following capture's numbers are only for information, and aren't settled, since its level may in truth be shallow. At a charge of 0 the defect can capture an electron from the conduction-band bottom, which frees 1.31 eV. The atoms then rearrange, by 12.4 amu^½ Å in mass-weighted distance, and give 1.38 eV to phonons, which is more than that, so it gives off no light. Of that relaxation, 0.04 eV is the correction for the cell's size, mostly for the ions' polarisation beyond it. The motion and its forces are only those within the cell. An atom moves by 1.5 Å or more, so that distance is too long if a like site lies nearer. By the forces that set off that motion, the phonons' mean energy is 16 meV, and so the Huang–Rhys factor is 85. The two states' parabolas cross 0.00 eV up, which is the classical barrier to capture without light. Any error in HSE06's gap passes into these energies. This capture is at the level (0/−1), 0.39 eV above the valence-band top and 1.31 eV below the conduction-band bottom. That isn't among the levels above, since the state at a charge of 0 misses being stable by 0.47 eV where it comes nearest. In that state, with one unpaired electron and 66% of the atoms' spin on one Ge and three Se, it has 1 Se at 1.52 Å."]}, "run_times": {"this_property": ["Our DFT code, r²SCAN single point (16 atoms, 32 k-points): 11 s on 4 vCPUs (Intel Xeon 6975P-C).", "Our DFT code, HSE06 single point with band energies (16 atoms, 63 k-points, bands at 3 k-points): 6.8 min on 16 vCPUs (Intel Xeon).", "Our DFT code, r²SCAN single point with band energies (16 atoms, 63 k-points, bands at 4 k-points): 29 s on 4 vCPUs (Intel Xeon).", "Our DFT code, r²SCAN DFPT Γ-point phonons, permittivity and Born charges with their ground state (16 atoms, 75 k-points, 320-point k-mesh for the density and further k-points of its own for the field's response): 8.2 min on 16 vCPUs (AMD EPYC).", "pydefect, finite-size charge corrections, 21 runs: 2 to 4 s each on 4 vCPUs (Intel Xeon), summing to 54 s.", "Its runs, timed or not, include those on the perfect crystal, and any on an element, but not those behind its hull of competing phases."]}}